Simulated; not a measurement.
{"formula": "Rb2Zn3(SeO3)4", "space_group": "P2_1/c", "property": "the gap and the moments in a hybrid functional", "method": {"name": "a hybrid functional, starting from the crystal as relaxed in r²SCAN", "program": "dft", "settings": {"hybrid": "B3LYP"}, "run_in": "B3LYP", "as_run": ["The DFT code calculated the crystal as relaxed in r²SCAN, with no atom moved, in B3LYP, which has 20% exact exchange at every range, with parameters fitted to molecules."], "in_general": "Bands and any moments are made self-consistent in the hybrid from the ground state's magnetic order, with atoms held and without spin–orbit coupling. The less a crystal screens, the more exact exchange it needs. In our tests against 125 nonmagnetic solids' measured gaps, HSE06 was mostly nearer where PBE0 gave under 5 eV, which averaged 0.5 too wide. PBE0 was nearer above. Beyond 6.5 eV both fell short. The DFT code gives the levels and the moments, and our own scripts find the band edges among them."}, "notes": ["The DFT code calculated the crystal as relaxed in r²SCAN, with no atom moved, in B3LYP, which has 20% exact exchange at every range, with parameters fitted to molecules."], "structure": {"cell": {"a": 14.11, "b": 7.082, "c": 14.855, "beta": 94.82}, "sites": [["Rb", "4e", 0.0032, 0.1271, 0.3352], ["Rb", "4e", 0.4953, 0.6605, 0.1717], ["Zn", "4e", 0.1043, 0.1572, 0.0776], ["Zn", "4e", 0.2591, 0.1081, 0.7727], ["Zn", "4e", 0.3864, 0.118, 0.0799], ["Se", "4e", 0.1193, 0.6083, 0.404], ["Se", "4e", 0.2457, 0.5569, 0.7257], ["Se", "4e", 0.255, 0.0119, 0.5581], ["Se", "4e", 0.3841, 0.6705, 0.4064], ["O", "4e", 0.016, 0.7222, 0.3705], ["O", "4e", 0.0781, 0.0909, 0.9501], ["O", "4e", 0.1432, 0.0788, 0.5779], ["O", "4e", 0.1464, 0.532, 0.3008], ["O", "4e", 0.1752, 0.5602, 0.6268], ["O", "4e", 0.2057, 0.1396, 0.2767], ["O", "4e", 0.3005, 0.2109, 0.5146], ["O", "4e", 0.3104, 0.4956, 0.1647], ["O", "4e", 0.3547, 0.0142, 0.1972], ["O", "4e", 0.3715, 0.0458, 0.8566], ["O", "4e", 0.4067, 0.6196, 0.5176], ["O", "4e", 0.4927, 0.7427, 0.3773]], "relaxed_in": "r²SCAN", "starting_structure": "a measured one from the Crystallography Open Database"}, "values": {"band_gap_by_B3LYP_in_eV": 5.98}, "notes_on_the_results": {"notes": ["Band gap (B3LYP): 5.98 eV, indirect, from Γ to a point near k = (0.44, 0.32, 0.04). The least direct gap is 6.01 eV, at a point near k = (0.16, 0, −0.04). r²SCAN's own gap is 4.60 eV, and its least direct gap is 4.62 eV. Here k is in the reciprocal axes of the conventional cell."]}, "run_times": {"this_calculation": ["B3LYP single point with band energies (84 atoms, 4 k-points, bands at 3 k-points): 2.6 min on 32 vCPUs (AMD EPYC)."]}}